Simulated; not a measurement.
{"formula": "CsLaZn2Br8", "space_group": "R-3", "property": "electric field gradients and quadrupole couplings", "method": {"name": "r²SCAN+rVV10", "program": "dft", "known_error": "In our tests on 74 crystals, 83 quadrupole couplings of various elements lay typically 10% from the measured ones, and within 25% four times in five, though small ones can be far off."}, "notes": ["The gradients are for atoms at rest. Vzz is the tensor's principal value of largest size. A coupling is the size of eQVzz/h, for the isotope's tabulated quadrupole moment Q (Stone, IAEA, INDC(NDS)-0833, 2021). A site's number counts its element's sites in the structure's order.", "The remaining notes are on the crystal's structure and ground state.", "The gap of a halide in r²SCAN+rVV10 is typically 25 to 35% too narrow, by our tests."], "values": {"sites": {"Cs": {"Vzz_1e21_V_per_m2": 2.42, "asymmetry": 0.0, "isotope": "133Cs", "quadrupole_coupling_size_MHz": 0.201, "highest_NQR_line_MHz": 0.043}, "La": {"Vzz_1e21_V_per_m2": -1.46, "asymmetry": 0.0, "isotope": "139La", "quadrupole_coupling_size_MHz": 7.27, "highest_NQR_line_MHz": 1.56}, "Zn": {"Vzz_1e21_V_per_m2": -4.37, "asymmetry": 0.0, "isotope": "67Zn", "quadrupole_coupling_size_MHz": 12.9, "highest_NQR_line_MHz": 3.86}, "Br1": {"Vzz_1e21_V_per_m2": 29.7, "asymmetry": 0.0, "Vzz_axis": "along c (towards a neighbouring Zn)", "isotope": "79Br", "quadrupole_coupling_size_MHz": 221, "highest_NQR_line_MHz": 111}, "Br2": {"Vzz_1e21_V_per_m2": 20.2, "asymmetry": 0.49, "Vzz_axis": "towards a neighbouring Zn", "isotope": "79Br", "quadrupole_coupling_size_MHz": 150, "highest_NQR_line_MHz": 78.2}}}, "structure": {"cell": {"a": 6.827, "c": 29.457}, "sites": [["Cs", "3a", 0, 0, 0], ["La", "3b", 0, 0, 0.5], ["Zn", "6c", 0, 0, 0.2555], ["Br", "6c", 0, 0, 0.3342], ["Br", "18f", 0.0098, 0.3571, 0.5579]], "relaxed_in": "r²SCAN+rVV10", "starting_structure": "a calculated one from the Alexandria database"}, "ground_state": {"method": "r²SCAN+rVV10", "program": "dft", "energy_above_hull_meV_per_atom": 49, "magnetic_order": "none"}, "notes_on_the_results": {"notes": ["By Löwdin's projections, Br1's p orbital along the axis of Vzz holds 1.73 electrons, and the two across it 1.91 each on average; Br2's p orbital along the axis of Vzz holds 1.75 electrons, and the two across it 1.87 each on average. These counts move charge from anions to cations, so they compare only between sites with like neighbours, and to about 0.03 electron. In our tests an imbalance of under 0.2 electron followed the gradient poorly."]}, "run_times": {"this_property": ["r²SCAN+rVV10 single point with electric field gradients (12 atoms, 108 k-points): 18 s on 16 vCPUs (Intel Xeon).", "r²SCAN+rVV10 single point (12 atoms, 108 k-points): 14 s on 16 vCPUs (Intel Xeon).", "Together these used 8.5 vCPU-minutes."]}}